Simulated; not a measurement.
{"property": "binding of a point defect to a dislocation", "host": "BAs", "host_structure": "zinc-blende", "dislocation": "30° Shockley partial", "burgers_vector": "1/6⟨112⟩, 1.95 Å long", "line": "⟨110⟩", "glide_plane": "{111}", "core": "As core", "form": "glide set, with its core atoms paired along the line", "defect": "Cd in place of B", "series": ["Substitutes for B, and its vacancy, at the 30° Shockley partial (As core) in BAs, by defect", "Cd in place of B at the dislocations of BAs, by dislocation"], "definition": "The defect's energy in the perfect crystal less that at its best place found at the core, each over the same cell without it, so that a positive value means attraction. The defect is defined by the atoms added and removed, and may take any shape. The main value has the Fermi level at the middle of each method's own gap, and on each side the charge that HSE06 makes stable there, among those found. The cores' own bands keep their filling.", "cell": "A periodic cell of 576 atoms, 13.5 Å long along the line, has two straight dislocations of opposite sign, joined by a ribbon of intrinsic stacking fault. Each lies 16 Å from the nearest other, and the cell was strained to cancel its mean stress, except along the line. The two cores are chemically unlike, and can carry opposite charges, which shifts each one's electrostatic potential. One dislocation takes the defect.", "method": "Plane-wave PAW DFT in our DFT code, at 0 K, with no vibrations or spin–orbit coupling. Every run has a cutoff of 330 eV (the middle of its fade, and below the program's default for many elements), with our DFT code's larger frozen core for As, and Gaussian smearing of 0.01 eV. r²SCAN relaxed the structures, at its own lattice. The values in HSE06 and a dielectric-dependent r²SCAN hybrid (10.7% exact exchange, which is 1/ε∞ in r²SCAN) are single points on those. Each supercell's energy follows our DFT code's search for lower electronic states, magnetic ones included. The reference is a perfect supercell of 576 atoms with the same length along the line. Forces are under 0.02 eV/Å, at the k-point (¼, ¼, ¼). Charged cells have Kumagai and Oba's correction, with r²SCAN's static permittivity (a mean of 9.4), and the two cells are aligned by the potential at the atoms farthest from the cores. A charge counts only where our own test finds its carriers bound to the defect, and not spread through the cell or along a core. A carrier that only a hybrid's own relaxation would trap is missed.", "search": "At the core the learned potential PET-MAD made 68 relaxations, from unlike sites and from random leaps. At each charge of the main search another learned potential relaxed 47 starts. DFT relaxed 11 structures: the lowest of those and some sites picked for their strain or bonding, and at other charges its own lowest and some with a bond opened. The perfect crystal was searched likewise, with 7 in DFT.", "known_errors": "This kind of calculation missed its small check against measurements. In Si, r²SCAN binds neutral O 44% and neutral B 90% more strongly than measured, and neutral Au 53% more weakly, though measurements average over sites. A weaker check of sites, mostly against images of nitride alloys, passed with 9 of 10: in eight cases in GaN, AlN and diamond (four from one experiment) r²SCAN puts the solute on the observed side of the core, as its size alone would, and in GaN it picks the dislocation that gathers more Al, but not the one that gathers more Mg. Binding energies in other hosts, and the charge levels, are unchecked. In 15 repeats, a cell with 1.8 times the atoms changed r²SCAN's binding by 0.025 eV (3%) on average, and by up to 0.08 eV (20%) for a charged dopant in GaAs. In 5, a longer line changed it by 0.016 eV (1%) on average. In 29 random cases, two searches from different seeds, one twice as wide and neither with exchanges of atoms, gave main values within 0.05 eV in 25. For a vacancy and an interstitial in SiC they differed by 0.6 and 0.7 eV (19 and 66%). In 6 cases the energy at some charge differed by over 0.1 eV, so the other charges and the levels are less sure. On 67 bindings in 14 semiconductors, r²SCAN in VASP differed by 0.024 eV (2%) on average, and at most by 0.18 eV (43%), for Cu in InP. That leaves out five in which VASP ended in another spin state, and those in which it gave no value. In 58 tests of r²SCAN, PBEsol and RPBE on small cells, these settings gave forces within 0.5% of those at 600 eV with the default cores.", "doubts": ["A charged defect's binding here includes the electrostatic potential of a charged line, which depends on the distance to the other core, and in a real crystal on its screening.", "Some of these results are doubtful; see the notes after them."], "charge": {"at_the_core": -1, "in_the_perfect_crystal": -1}, "binding_energy_eV": {"r²SCAN": 1.62, "HSE06": 1.64, "dielectric-dependent r²SCAN hybrid": 1.65}, "agreement": "All find attraction. They span 0.03 eV, or 2% of their mean size.", "by_charge": {"+3": {"r²SCAN at the core": "not calculated", "r²SCAN in the perfect crystal": "leaves holes in a band"}, "+2": {"r²SCAN at the core": "not calculated", "r²SCAN in the perfect crystal": "leaves holes in a band"}, "+1": {"r²SCAN at the core": "leaves holes in a band", "r²SCAN in the perfect crystal": "4 As at 2.39–2.41 Å, 0.0 μB"}, "0": {"r²SCAN at the core": "4 As at 2.44–2.46 Å, 1.0 μB", "r²SCAN in the perfect crystal": "4 As at 2.39–2.41 Å, 1.0 μB", "binding_eV": {"r²SCAN": 1.65, "HSE06": 1.67}}, "−1": {"r²SCAN at the core": "4 As at 2.43–2.45 Å, 0.0 μB", "r²SCAN in the perfect crystal": "4 As at 2.39 Å, 0.0 μB", "binding_eV": {"r²SCAN": 1.62, "HSE06": 1.64}}}, "charge_levels": {"about": "Transitions between the charges that count, in eV above the perfect crystal's valence edge, so with no shallow, hydrogen-like ones. HSE06 has only the charges that r²SCAN makes stable in or near its gap, at the core or in the crystal. The core's are given only within the window in which the clean core stays neutral, as judged by the clean array's bands and by opening a bond to trap two carriers.", "r²SCAN": {"crystal's_gap": 1.4, "in_the_perfect_crystal": {"0/−1": 0.16}, "window": [0.11, 0.7], "at_the_core": {"0/−1": 0.19}, "binding_eV_with_the_Fermi_level_at_the_window's_ends": [1.65, 1.62]}, "HSE06": {"crystal's_gap": 1.84, "in_the_perfect_crystal": {"0/−1": 0.25}, "window": [0.12, 1.16], "at_the_core": {"0/−1": 0.28}, "binding_eV_with_the_Fermi_level_at_the_window's_ends": [1.67, 1.64]}}, "by_place": {"about": "r²SCAN's binding at each unlike place that it relaxed, with the charge −1 there and in the perfect crystal.", "columns": ["x from the core's middle (Å)", "y", "the clean site's volume (% over the crystal's)", "nearest atoms", "binding (eV)"], "rows": [[0.3, 2.7, 6.0, "4 As at 2.43–2.45 Å", 1.62], [0.3, 2.7, 6.9, "4 As at 2.43–2.46 Å", 1.62], [-1.8, 0.1, 6.4, "4 As at 2.40–2.49 Å", 1.36], [1.6, 0.0, 6.2, "4 As at 2.39–2.49 Å", 1.24], [-6.9, -8.3, 0.0, "4 As at 2.39 Å", 0.01, "between the dislocations"], [0.9, -5.7, -3.1, "4 As at 2.36–2.38 Å", -0.63]]}, "structures_in_r²SCAN": {"about": "Of the main states. Atoms are given in Å from the guest, with z along the line, and at the core y normal to {111}. The crystal's nearest neighbours are 2.07 Å apart. A Löwdin charge depends on its basis, and suits only a comparison of the two places.", "clean_core": {"period_ang": 6.77, "in_6.77_ang_of_line": {"rings_of_3_4_5_or_7_atoms": {"5": 3}, "atoms_without_their_four_usual_neighbours": {"As bonded to 1 As and 3 B": 2}}, "shortest_and_longest_bonds_ang": {"B–As": [2.01, 2.19], "As–As": [2.6, 2.6]}, "least_and_greatest_bond_angle_deg": [93, 125]}, "at_the_core": {"ang_from_the_core's_middle": 2.7, "side": "away from the extra half-plane (stretched)", "clean_site's_Voronoi_volume_percent_over_the_crystal's": 6.0, "clean_site's_neighbours": {"As": 4}, "electron's_potential_energy_at_the_clean_site_over_the_far_atoms'_eV": -0.57, "nearest_atoms": "4 As at 2.43–2.45 Å", "ang_off_its_site": 0.19, "host_atoms_that_moved_over_0.3_bonds": 0, "Lowdin_charge_e": 1.31, "moment_added_to_the_cell_muB": 0.0, "charge_correction_eV": 0.09, "atoms": ["Cd 0.00 0.00 0.00", "As 1.28 -0.69 -1.95", "As 1.37 -0.74 1.88", "As -2.27 -0.69 -0.58", "As 0.10 2.44 -0.22", "B -3.01 0.12 1.19", "B 0.15 0.03 3.29", "B 1.35 -2.70 -1.43", "B -0.91 2.96 1.45", "As -1.91 -0.60 2.86", "B 0.12 0.04 -3.58", "B 3.17 0.10 -1.72", "As -0.46 -3.51 -0.74", "B 2.10 2.95 -0.11", "B -0.91 2.96 -1.97", "B -2.34 -2.72 -0.81", "B 3.23 0.10 1.76", "B 1.49 -2.75 2.02"]}, "in_the_perfect_crystal": {"nearest_atoms": "4 As at 2.39 Å", "ang_off_its_site": 0.01, "host_atoms_that_moved_over_0.3_bonds": 0, "Lowdin_charge_e": 1.34, "moment_added_to_the_cell_muB": 0.0, "charge_correction_eV": 0.09, "atoms": ["Cd 0.00 0.00 0.00", "As 1.14 -0.81 1.94", "As 1.14 -0.81 -1.94", "As -2.25 -0.81 0.00", "As 0.01 2.39 0.00", "B 0.03 -0.02 -3.45", "B 0.03 -0.02 3.45", "B -3.01 -0.02 -1.72", "B -3.01 -0.02 1.72", "B -0.98 2.84 -1.72", "B -0.98 2.84 1.72", "B -2.01 -2.83 0.00", "B 2.00 2.84 0.00", "B 3.01 -0.02 -1.74", "B 1.02 -2.83 -1.74", "B 1.02 -2.83 1.75", "B 3.01 -0.02 1.75"]}}, "notes_on_the_results": {"doubts": ["In r²SCAN the clean cell would itself take up charge at that Fermi level, so the neutral line isn't the true reference there."]}, "run_times": ["r²SCAN relaxation of the host alone in the dipole's cell, with a search for lower electronic states, in our DFT code (576 atoms): 33 s on one H100.", "a search of a defect's sites and shapes, with the learned potential PET-MAD, 2 runs (576 atoms): 361 to 444 s each on 16 vCPUs (AMD EPYC).", "r²SCAN relaxation of the defect in the dipole's cell, with a search for lower electronic states, in our DFT code, 11 runs (576 atoms): 22 to 38 s each on one H100.", "relaxations with a learned potential, and not DFT, 8 runs (576 atoms): 3 to 9 s each on one shared H100.", "HSE06 single point of the defect in the dipole's cell, with a search for lower electronic states, in our DFT code, 2 runs (576 atoms): 38 to 45 s each on one H100.", "HSE06 single point of the host alone in the dipole's cell, with a search for lower electronic states, in our DFT code (576 atoms): 39 s on one H100.", "r²SCAN relaxation of carriers that the clean core traps, in the dipole's cell, with a search for lower electronic states, in our DFT code, 2 runs (576 atoms): 25 to 28 s each on one H100.", "HSE06 single point of carriers that the clean core traps, in the dipole's cell, with a search for lower electronic states, in our DFT code (576 atoms): 38 s on one H100.", "dielectric-dependent r²SCAN hybrid single point of the defect in the dipole's cell, with a search for lower electronic states, in our DFT code (576 atoms): 58 s on one H100.", "dielectric-dependent r²SCAN hybrid single point of the host alone in the dipole's cell, with a search for lower electronic states, in our DFT code (576 atoms): 48 s on one H100.", "r²SCAN relaxation of the host alone in the perfect supercell, with a search for lower electronic states, in our DFT code (576 atoms): 20 s on one H100.", "r²SCAN relaxation of the defect in the perfect supercell, with a search for lower electronic states, in our DFT code, 7 runs (576 atoms): 20 to 45 s each on one H100.", "HSE06 single point of the defect in the perfect supercell, with a search for lower electronic states, in our DFT code, 3 runs (576 atoms): 38 to 77 s each on one H100.", "HSE06 single point of the host alone in the perfect supercell, with a search for lower electronic states, in our DFT code (576 atoms): 38 s on one H100.", "dielectric-dependent r²SCAN hybrid single point of the defect in the perfect supercell, with a search for lower electronic states, in our DFT code (576 atoms): 48 s on one H100.", "dielectric-dependent r²SCAN hybrid single point of the host alone in the perfect supercell, with a search for lower electronic states, in our DFT code (576 atoms): 47 s on one H100."]}